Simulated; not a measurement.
{"formula": "ZrOSe", "space_group": "P2_13", "property": "phonon spectrum", "method": {"name": "harmonic phonons by finite displacements in r²SCAN", "program": "The DFT code for the forces and phonopy 4.13 for the interpolation, with our own scripts for the force constants and sums", "known_error": "In our tests of r²SCAN on insulators without moments, the highest optical frequency at Γ, without any longitudinal shift, was typically 1.3% from the measured one (91 crystals) and the entropy at 298 K 1.2% (62), with nine in ten within about 6 and 4%, but one soft polar mode was 30% too low."}, "notes": ["The force constants are from frozen waves at 4 distinct wavevectors, on a superlattice that is at least 11 Å across.", "The LO–TO splitting is from Born charges and ε∞ found by perturbation theory with r²SCAN.", "The optical frequencies at Γ are without the shift of the longitudinal modes.", "The sums over the modes are given whether or not the crystal survives to each temperature, and leave out anharmonicity and thermal expansion.", "An instability between the calculated wavevectors could be missed, as could a weak one to a uniform strain.", "The Debye temperature is that of a Debye spectrum with the same mean frequency, and can lie far from the usual one, which rests on the sound waves.", "The dispersion's lines are in the reciprocal axes of the conventional cell, and run from Γ up to the wave that doubles the primitive cell. A point with * is interpolated, which is least sure for the lowest branches, and can make a real mode imaginary. At ζ = 0 the longitudinal modes have their shift for that direction.", "The remaining notes are on the crystal's structure and ground state.", "The gap in r²SCAN is typically 20 to 30% too narrow, by our tests."], "structure": {"cell": {"a": 5.845}, "sites": [["Zr", "4a", 0.0779, 0.0779, 0.0779], ["O", "4a", 0.6504, 0.6504, 0.6504], ["Se", "4a", 0.3413, 0.3413, 0.3413]], "relaxed_in": "r²SCAN", "starting_structure": "a calculated one from the Materials Project"}, "values": {"has_imaginary_modes": false, "highest_frequency_cm-1": 571, "optical_frequencies_at_gamma_cm-1": [136, 136, 145, 149, 149, 149, 155, 155, 166, 166, 166, 170, 170, 170, 211, 225, 225, 225, 253, 253, 253, 289, 326, 326, 326, 442, 442, 452, 452, 452, 521, 521, 521], "highest_longitudinal_frequency_at_gamma_cm-1": 571, "frequencies_at_zone_boundary_cm-1": {"X": [80, 80, 87, 87, 138, 138, 144, 144, 158, 158, 160, 160, 166, 166, 173, 173, 197, 197, 227, 227, 249, 249, 256, 256, 301, 301, 328, 328, 446, 446, 448, 448, 512, 512, 543, 543], "M": [96, 96, 100, 100, 130, 130, 132, 132, 159, 159, 165, 165, 176, 176, 181, 181, 201, 201, 224, 224, 234, 234, 259, 259, 303, 303, 327, 327, 447, 447, 453, 453, 505, 505, 548, 548], "R": [113, 113, 113, 113, 114, 114, 114, 114, 164, 164, 164, 164, 181, 181, 181, 181, 213, 213, 213, 213, 251, 251, 251, 251, 317, 317, 317, 317, 451, 451, 451, 451, 528, 528, 528, 528]}, "dispersion_cm-1": {"(ζ, 0, 0)": {"ζ = 0": [0, 0, 0, 136, 136, 145, 149, 149, 151, 155, 155, 166, 166, 167, 170, 170, 183, 211, 225, 225, 243, 253, 253, 259, 289, 326, 326, 331, 442, 442, 452, 452, 506, 521, 521, 571], "ζ = 1/4*": [44, 44, 74, 121, 124, 141, 141, 149, 155, 156, 161, 161, 170, 170, 172, 173, 190, 212, 216, 234, 242, 246, 258, 259, 292, 313, 327, 333, 443, 444, 450, 451, 508, 514, 530, 562], "ζ = 1/2": [80, 80, 87, 87, 138, 138, 144, 144, 158, 158, 160, 160, 166, 166, 173, 173, 197, 197, 227, 227, 249, 249, 256, 256, 301, 301, 328, 328, 446, 446, 448, 448, 512, 512, 543, 543]}, "(ζ, ζ, 0)": {"ζ = 0": [0, 0, 0, 136, 136, 145, 149, 149, 151, 155, 155, 166, 166, 167, 170, 170, 183, 211, 225, 225, 243, 253, 253, 259, 289, 326, 326, 331, 442, 442, 452, 452, 506, 521, 521, 571], "ζ = 1/4*": [54, 62, 102, 120, 126, 126, 140, 143, 152, 159, 161, 163, 166, 173, 175, 179, 190, 211, 219, 235, 236, 242, 258, 263, 296, 310, 326, 332, 444, 445, 450, 452, 506, 512, 534, 558], "ζ = 1/2": [96, 96, 100, 100, 130, 130, 132, 132, 159, 159, 165, 165, 176, 176, 181, 181, 201, 201, 224, 224, 234, 234, 259, 259, 303, 303, 327, 327, 447, 447, 453, 453, 505, 505, 548, 548]}, "(ζ, ζ, ζ)": {"ζ = 0": [0, 0, 0, 136, 136, 145, 149, 149, 151, 155, 155, 166, 166, 167, 170, 170, 183, 211, 225, 225, 243, 253, 253, 259, 289, 326, 326, 331, 442, 442, 452, 452, 506, 521, 521, 571], "ζ = 1/4*": [65, 73, 118, 122, 123, 123, 136, 145, 147, 159, 161, 163, 167, 173, 173, 185, 192, 212, 219, 234, 235, 236, 259, 263, 300, 308, 327, 329, 444, 448, 450, 452, 509, 510, 535, 554], "ζ = 1/2": [113, 113, 113, 113, 114, 114, 114, 114, 164, 164, 164, 164, 181, 181, 181, 181, 213, 213, 213, 213, 251, 251, 251, 251, 317, 317, 317, 317, 451, 451, 451, 451, 528, 528, 528, 528]}}, "density_of_states": {"bin_width_cm-1": 40, "percent_of_modes": [0, 3, 8, 17, 19, 12, 8, 6, 6, 0, 0, 11, 5, 5, 0]}, "mean_frequency_cm-1": 257, "mean_frequency_by_element_cm-1": {"Zr": 193, "O": 409, "Se": 168}, "debye_temperature_of_the_mean_frequency_K": 493, "widest_gap_cm-1": 109, "branch_groups": [{"branches": 24, "range_cm-1": [0, 264], "kinetic_energy_percent": {"Se": 48, "Zr": 47}}, {"branches": 4, "range_cm-1": [289, 333], "kinetic_energy_percent": {"O": 82, "Zr": 10}}, {"branches": 4, "range_cm-1": [442, 453], "kinetic_energy_percent": {"O": 94}}, {"branches": 4, "range_cm-1": [505, 571], "kinetic_energy_percent": {"O": 94}}], "zero_point_energy_meV_per_atom": 47.8, "vibrational_free_energy_meV_per_atom": {"50 K": 48, "100 K": 45, "200 K": 33, "298 K": 11, "600 K": -95, "1000 K": -294}, "vibrational_entropy_J_per_K_mol_atoms": {"50 K": 1.6, "100 K": 6.7, "200 K": 17.1, "298 K": 25.2, "600 K": 41.3, "1000 K": 53.7}, "isochoric_heat_capacity_J_per_K_mol_atoms": {"50 K": 4.0, "100 K": 11.2, "200 K": 18.6, "298 K": 21.5, "600 K": 24.0, "1000 K": 24.6}, "isochoric_specific_heat_at_298_K_J_per_g_K": 0.347, "mean_on_site_force_constant_N_per_m": {"Zr": 240, "O": 170, "Se": 146}, "rms_displacement_along_one_axis_at_298_K_Å": {"Zr": 0.067, "O": 0.078, "Se": 0.072}, "rms_displacement_along_one_axis_at_0_K_Å": {"Zr": 0.034, "O": 0.055, "Se": 0.038}}, "ground_state": {"method": "r²SCAN", "program": "dft", "energy_above_hull_meV_per_atom": 34, "magnetic_order": "none"}, "notes_on_the_results": {"notes": ["The zone's boundary is listed only where a wave doubles the cell. The softest mode there has 54% of its kinetic energy on Zr and 39% on Se, and moves the atoms mostly across the wavevector.", "The remaining notes are on the crystal's structure and ground state.", "An estimate puts this formula's other structure higher. It rests on a stored DFT result in the DFT code's r²SCAN+rVV10, shifted by a fit to the scale of the DFT code's r²SCAN. Only the shift depends on a structure that a learned potential relaxed."]}, "run_times": {"this_property": ["r²SCAN single point, 7 runs (12 atoms, 128 k-points): 24 to 60 s each on 4 vCPUs (Intel Xeon), summing to 5.8 min.", "r²SCAN single point, 21 runs (24 atoms): from 12 s (64 k-points) to 37 s (4×4×4 k-mesh) on 16 vCPUs, summing to 10 min.", "r²SCAN DFPT permittivity and Born charges with their ground state (12 atoms, 5×5×5 k-mesh, further k-points of its own for the field's response): 13 s on 4 vCPUs (AMD EPYC 9R45).", "phonopy, phonon spectrum and thermal properties from given force constants (12 atoms): 2 s on 4 vCPUs (AMD EPYC).", "phonopy, phonon density of states from given force constants (12 atoms): 2 s on 4 vCPUs (AMD EPYC).", "phonopy, phonon dispersion from given force constants (12 atoms): 2 s on 4 vCPUs (AMD EPYC).", "Together these used 3.1 vCPU-hours."]}}